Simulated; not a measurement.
{"formula": "Tl5PSe4Cl2", "space_group": "Amm2", "property": "Bader charges", "method": {"name": "r²SCAN+rVV10, with Bader's analysis of the density", "program": "our DFT code", "known_error": "In our tests on over 100 crystals, our DFT code's and VASP's mean charges of an element differed by 0.01 e in the median, and by about 0.3 e at most, in perchlorates, where our DFT code's match a calculation with all the electrons."}, "notes": ["A Bader charge is not an oxidation state: in a salt it's usually smaller, and in an alloy it also counts how the atoms share the space.", "Our own script averages the atoms' charges, and gives any maximum of the density on a bond between two like atoms of a non-metal or metalloid to those atoms.", "The values leave out spin–orbit coupling.", "The remaining notes are on the crystal's structure and ground state.", "Without spin–orbit coupling, a narrow gap in r²SCAN+rVV10 of a compound of Sb, Te, Hg or Tl can be too wide as well as too narrow.", "With spin–orbit coupling a gap in r²SCAN+rVV10 is usually too narrow, so it needn't be nearer the real one than the gap without."], "caution": "The crystal's structure or ground state is in some doubt; see the notes after the results.", "values": {"mean_charges_e": {"Tl": 0.61, "P": 0.53, "Se": -0.53, "Cl": -0.72}, "mean_basin_volumes_Å3": {"Tl": 32.0, "P": 14.9, "Se": 31.4, "Cl": 30.2}}, "structure": {"cell": {"a": 9.558, "b": 9.688, "c": 7.843}, "sites": [["Tl", "2a", 0, 0, 0], ["Tl", "8f", 0.2515, 0.1815, 0.422], ["P", "2b", 0.5, 0, -0.0229], ["Se", "4c", 0.3087, 0, 0.8175], ["Se", "4e", 0.5, 0.1884, 0.1359], ["Cl", "4d", 0, 0.2925, 0.1909]], "relaxed_in": "r²SCAN+rVV10", "starting_structure": "a calculated one from the Alexandria database"}, "ground_state": {"method": "r²SCAN+rVV10", "program": "our DFT code", "energy_above_hull_meV_per_atom": 44, "magnetic_order": "none"}, "notes_on_the_results": {"notes": ["The remaining notes are on the crystal's structure and ground state.", "The crystal's relaxation moved far from the starting structure."]}, "run_times": {"this_property": ["Our DFT code, r²SCAN+rVV10 single point with Bader charges (12 atoms, 108 k-points): 53 s on 4 vCPUs (Intel Xeon)."]}}